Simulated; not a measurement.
{"material": "amorphous Ge₃₆Sb₃₄Te₃₀", "nominal_atomic_percent": {"Ge": 36.0, "Sb": 34.0, "Te": 30.0}, "how_its_cells_were_made": "A learned potential (a NEP) cooled 6 melts of about 100 atoms (starting temperature 1200 K) at 0.7 K/ps, under 0.3 GPa, and another, PET-MAD, annealed them. VASP, in r²SCAN+rVV10 without spin, then relaxed each glass's atoms and volume at 0 K. The melts were cooled under a load, which was chosen to bring six trial glasses near their measured densities. So fast a quench leaves more disorder than a real glass has, and the composition may really crystallise or unmix.", "cell": "Number 6 of 6. One cell's values scatter about the glass's.", "atoms_in_the_cell": {"Ge": 36, "Sb": 34, "Te": 30}, "structure": {"method": "A learned potential's quench, last relaxed in r²SCAN+rVV10 by our DFT code.", "cubic_cell_side_angstrom": 14.405, "positions_angstrom": {"Ge": [[10.98, 4.89, 7.36], [3.5, 4.19, 0.29], [1.73, 12.67, 4.9], [13.45, 1.36, 0.26], [3.52, 12.31, 3.11], [3.42, 11.47, 6.41], [12.64, 0.89, 3.41], [10.19, 1.7, 6.52], [9.63, 1.25, 0.35], [5.28, 9.01, 11.69], [12.96, 13.87, 6.87], [6.13, 12.77, 11.91], [10.38, 13.24, 0.65], [9.73, 7.68, 1.2], [5.65, 4.62, 13.55], [5.62, 5.62, 3.04], [0.37, 5.32, 8.81], [5.5, 6.48, 11.85], [7.5, 11.81, 8.26], [1.36, 9.16, 10.83], [6.33, 6.44, 7.13], [13.44, 12.57, 10.43], [11.75, 13.37, 4.66], [9.88, 13.9, 11.05], [0.16, 1.36, 6.54], [12.55, 7.04, 13.12], [6.47, 2.57, 5.33], [11.75, 4.76, 1.67], [4.04, 5.61, 10.0], [6.64, 3.93, 7.4], [2.02, 3.5, 12.7], [4.62, 3.69, 4.17], [10.18, 7.2, 8.12], [1.82, 5.27, 10.96], [11.54, 2.19, 1.61], [7.87, 7.44, 8.87]], "Sb": [[10.25, 11.52, 7.97], [9.32, 13.31, 3.39], [13.8, 3.32, 12.91], [11.72, 7.49, 10.43], [10.36, 9.12, 6.37], [11.18, 6.78, 3.52], [14.11, 8.06, 9.07], [7.35, 9.77, 10.16], [14.2, 8.04, 2.4], [5.76, 0.08, 6.02], [3.11, 2.35, 2.34], [7.32, 2.08, 1.46], [0.49, 14.38, 2.1], [4.52, 9.8, 3.25], [6.65, 10.85, 1.54], [5.07, 3.23, 9.5], [14.14, 5.57, 0.69], [0.77, 3.99, 2.99], [14.07, 1.06, 10.95], [13.39, 9.37, 6.52], [13.19, 2.98, 4.95], [9.21, 5.31, 4.97], [6.8, 2.74, 11.85], [7.1, 7.24, 4.65], [1.0, 2.41, 8.83], [7.43, 4.94, 1.14], [3.69, 9.17, 9.55], [9.24, 9.64, 12.4], [3.72, 6.79, 7.59], [1.6, 6.56, 4.12], [13.73, 11.81, 1.26], [8.8, 2.61, 3.97], [3.38, 0.93, 9.27], [2.41, 0.86, 12.03]], "Te": [[3.05, 13.11, 0.65], [12.42, 13.72, 13.27], [12.36, 4.63, 9.87], [7.29, 8.43, 0.13], [9.97, 1.98, 12.25], [8.95, 10.51, 3.28], [3.8, 11.92, 9.03], [10.33, 5.58, 13.89], [7.45, 14.17, 9.67], [8.52, 12.28, 13.26], [1.99, 9.3, 5.89], [11.55, 0.69, 8.74], [3.59, 6.58, 1.59], [5.61, 13.94, 3.27], [4.42, 10.88, 13.42], [8.98, 3.22, 8.46], [2.44, 0.79, 5.41], [1.76, 7.31, 12.65], [11.71, 9.19, 0.08], [13.36, 6.43, 5.72], [5.49, 0.65, 13.35], [7.94, 5.88, 10.96], [5.79, 10.51, 5.74], [0.7, 11.31, 12.1], [1.51, 9.92, 1.21], [0.08, 12.05, 7.99], [12.77, 11.06, 3.86], [11.35, 10.63, 10.44], [3.17, 4.16, 6.29], [8.54, 13.8, 6.19]]}}, "density": {"method": "The volume that VASP's r²SCAN+rVV10 gave after the learned potential's quench.", "known_error": "It was about 4% under the measured density in 32 chalcogenide glasses and films.", "g_per_cm3": 5.88}, "thermal_conductivity": {"method": "Calculated by the harmonic theory of Allen and Feldman, in r²SCAN+rVV10 without spin, by our plane-wave PAW DFT code. That relaxed the cell's atoms again at its volume, to 0.003 eV/Å, and found its force constants by perturbation theory, at 300 eV and Γ. They were interpolated to 4×4×4 wavevectors. The long-ranged forces of the Born charges are left out in this cell, where the filled and empty levels at that k-point, which may be a defect's, lie within 0.5 eV, and the levels there are smeared by 0.05 eV. A mode's diffusivity sums its couplings to the others by the heat flux, and we gave that sum's delta function a Gaussian's standard deviation of 0.33 meV, which is four spacings of the lower half of the modes. The modes have Bose–Einstein statistics, and the structure is frozen at every temperature. Anharmonicity, the long free paths of sound waves, any electrons' heat and a film's interfaces are left out.", "known_error": "It usually reads low, and it failed its check on changes. For about 35 chalcogenide glasses and films at room temperature, it gave a median of about 0.75 of the measured value, and 0.6 to 1.15 for eight in ten. Most bulk selenides read about 0.7, as did Ge₂Sb₂Te₅, the best-measured film, while one laboratory's films and two Te-rich glasses mostly read high. It followed the changes among bulk Ge–Ga–Se glasses, but among like tellurides it did worse than assuming none. Other temperatures are unchecked, and many such glasses soften or crystallise below 600 K.", "at_300_k_w_per_m_k": 0.186, "along_x_y_and_z_at_300_k_w_per_m_k": [0.177, 0.176, 0.204], "by_temperature_w_per_m_k": {"100 K": 0.173, "150 K": 0.181, "200 K": 0.184, "250 K": 0.185, "300 K": 0.186, "400 K": 0.187, "500 K": 0.187, "600 K": 0.187}}, "run_times": ["r²SCAN+rVV10 relaxation, perturbation theory and Allen–Feldman sums in our DFT code (100 atoms): 942 s on 16 vCPUs (AMD EPYC)."]}